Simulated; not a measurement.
{"film": "amorphous Ga₂O₃", "guest": "Sc", "method": "Plane-wave PAW DFT in our DFT code, at Γ, in fixed periodic cells with one added atom of the guest. Many starts were proposed by a learned potential, and r²SCAN found every structure here, with a cutoff of 330 eV, coarse grids and a held total spin. Energies are single points at those structures, with a free spin and the program's search for lower electronic states, in r²SCAN, r²SCAN+rVV10 and PBEsol at 570 eV, and in HSE06 and DD-PBE0 at 510 eV. (The cutoffs are smooth, and the program's warnings quote their upper ends, 10% higher.) Another method may prefer another site, spin or path than r²SCAN's. DD-PBE0 is PBE0 with 1/ε∞ of exact exchange, here 0.29. A full shell with a wide gap was tested for a magnetic state only in r²SCAN. There is no spin–orbit coupling, and no thermal or zero-point term. A cell's highest filled and lowest empty Kohn–Sham levels are given where they lie at the guest, shifted for its images, which can put them outside the gap.", "cells": "The film is modelled by 6 periodic cells, with no surface, which were chosen from 8 for a low energy and a wide gap. First the learned potential PET-MAD-S 1.6 quenched them from the melt at a median rate of about 50 K/ps, with springs to keep hot anions from pairing. r²SCAN, in an earlier build of our DFT code, then aged each by keeping whichever of over 100 local disturbances lowered it, and r²SCAN+rVV10 relaxed it to zero stress. This record uses 2 of them.", "check_against_measurements": "We found no measured energy of solution or charge level to check these against. Ten ions' bonds in silica, two silicate glasses and As₂Se₃ were a mean of 3.7% from those in X-ray absorption, and mostly too long, which missed our mark of 3%. The measured ions have compensating charges nearby, which these lack, and six are in a glass of another composition.", "known_errors": "Cells scatter by a median 0.14 eV, and in 10 trials another seed's first search moved the stablest energy by a mean of 0.15 eV (each about 6% of a typical one), and at worst by 0.65 eV. In cells four times as large, 9 energies at charge +1 moved by a mean of 0.02 eV (about 1%), 16 at +2 by 0.10 eV (2%), and 10 at higher charges by 0.25 eV (5%), and at worst by 0.53 eV. About a tenth of charged sites have a potential that is centred away from the guest, and can be further off. VASP's r²SCAN, at the same structures, differed from 21 energies of solution by a mean of 0.04 eV (1.5%). A search twice as hard found a site over 0.1 eV lower for 16 of 81 charges, and ended that much higher for 3. Real films have rarer and deeper sites, and other defects, than a few small cells do, and their density may differ.", "film_alone": {"atoms_in_a_cell": {"Ga": 42, "O": 63}, "density_g_per_cm3": 5.33, "r²SCAN_permittivity_at_Γ_as_a_median_of_three_cells": {"static": 11.27, "optical": 3.47}, "gap_at_Γ_eV": {"r²SCAN": 2.6, "r²SCAN+rVV10": 2.55, "PBEsol": 1.95, "HSE06": 3.78, "DD-PBE0": 4.93}}, "definitions": "An energy of solution is that of moving one atom from its own crystal (hcp Sc, relaxed in each semilocal method on a dense mesh), or from the vacuum, to the lowest site found in a cell. Any electrons go to or from the middle of that method's gap. A real contact sets another Fermi level, and each eV higher adds the charge × 1 eV, so a negative energy needn't mean that the metal dissolves. A charge is the whole cell's, and needn't be the guest's oxidation state. Its images are corrected by Kumagai and Oba's scheme. Charges from 0 to +3 were tried. A learned potential relaxed over 100 starts in a cell, in its voids and its bonds, and at each charge r²SCAN relaxed the lowest few and some others. In cell 1 r²SCAN also started from low sites found there for Mn, Au and Ga. In cell 2 r²SCAN also started from low sites found there for In, Rh and Au. The guest replaces no atom, so a slow reaction with the film could end lower. A charge has values only if r²SCAN leaves no loose electron, hole or spin in the film in at least half of the cells, though the film's own bonds may take up or give a pair of electrons. A level under 0 or over the gap lies in a band. Two of the film's atoms count as bonded up to 0.33 Å over their covalent radii's sum, unless both are Si, Ge, B or P and they share two or more N, O or C neighbours. A bond is listed as broken or made only if their distance also changes by over 0.5 Å, and a metal's contacts with metals, Si or Ge aren't listed.", "stablest_charge_at_mid-gap": {"r²SCAN": "+3", "r²SCAN+rVV10": "+3", "PBEsol": "+3", "HSE06": "+3", "DD-PBE0": "+3"}, "its_mean_energy_of_solution_eV": {"from_its_crystal": {"r²SCAN": -7.73, "r²SCAN+rVV10": -7.99, "PBEsol": -7.62}, "from_the_free_atom": {"r²SCAN": -11.74, "r²SCAN+rVV10": -12.18, "PBEsol": -12.15, "HSE06": -11.96, "DD-PBE0": -12.22}}, "references'_moments_μB": {"the_free_atom": 1.0, "an_atom_of_its_crystal": {"r²SCAN": 0.7, "r²SCAN+rVV10": 0.7, "PBEsol": 0.0}}, "methods_agree_on": {"the_sign_from_its_crystal": true, "the_sign_from_the_free_atom": true}, "by_charge": {"+3": {"mean_from_its_crystal_eV": {"r²SCAN": -7.73, "r²SCAN+rVV10": -7.99, "PBEsol": -7.62}, "mean_from_the_free_atom_eV": {"r²SCAN": -11.74, "r²SCAN+rVV10": -12.18, "PBEsol": -12.15, "HSE06": -11.96, "DD-PBE0": -12.22}, "r²SCAN_lowest_sites": {"cell 1": {"from_its_crystal_eV": -7.44, "charge_correction_in_that_eV": 1.35, "film's_bonds_changed": {"broken": {"Ga–O": 8}, "made": {"Ga–O": 5}}, "neighbours_Å": "O 1.97, O 2.04, O 2.07, O 2.10, O 2.24, O 2.34", "guest's_Bader_charge_e": 2.11, "cell's_moment_μB": 0, "atoms_within_3.6_Å_of_the_guest_xyz": "O 0.36 -1.87 -0.51; O -1.22 0.32 -1.61; O -1.72 -0.63 0.97; O -0.59 1.92 0.60; O 1.94 0.53 -0.99; O 1.29 0.60 1.86; Ga 1.80 -1.39 -1.66; Ga 1.21 2.42 1.25; Ga -2.31 1.46 1.45; Ga -3.08 -0.82 -0.50; Ga 0.12 0.02 3.24; Ga -1.52 -2.17 2.00; O 0.83 -0.65 -3.17; Ga -1.01 -0.52 -3.19; O -3.28 1.09 -0.17; O -0.05 -1.77 3.00; Ga 1.92 2.11 -2.03; O 1.22 3.24 -0.66; Ga -0.80 -3.35 -0.79; Ga -2.62 1.64 -1.80"}, "cell 2": {"from_its_crystal_eV": -8.01, "charge_correction_in_that_eV": 1.13, "film's_bonds_changed": {"broken": {"Ga–O": 11}, "made": {"Ga–O": 15}}, "neighbours_Å": "O 2.08, O 2.11, O 2.17, O 2.18, O 2.22, O 2.24", "guest's_Bader_charge_e": 2.18, "cell's_moment_μB": 0, "atoms_within_3.6_Å_of_the_guest_xyz": "O -1.74 0.72 -0.88; O -0.88 0.43 1.87; O 0.42 2.08 -0.46; O 0.13 -0.99 -1.94; O 2.10 -0.16 0.71; O -0.91 -1.89 0.78; Ga 0.24 -2.75 -1.61; Ga -1.43 -1.22 2.59; Ga -1.92 2.54 -0.64; Ga 2.49 1.36 1.64; Ga -3.22 -0.34 -0.53; O 1.26 -3.09 -0.09; Ga 1.12 2.56 -2.12; Ga -2.45 1.38 2.16"}}}}, "charges_with_no_value": {"0": "In r²SCAN an electron lies in the film, away from the guest, in most or all of the cells.", "+1": "In r²SCAN an electron lies in the film, away from the guest, in most or all of the cells.", "+2": "In r²SCAN an electron lies in the film, away from the guest, in most or all of the cells."}, "run_times": ["the guest's starting places, by geometry alone, 2 runs: 6 to 8 s each on 4 vCPUs (AMD EPYC 9755).", "relaxations with a learned potential, and not DFT, 16 runs (106 atoms): 4 to 19 s each on one shared H100.", "relaxations at each charge, in r²SCAN at the searches' cutoff, in our DFT code, 2 runs (106 atoms): 43 to 78 s each on one H100.", "relaxations at each charge, in r²SCAN at the searches' cutoff, in our DFT code, 5 runs (106 atoms): 141 to 307 s each on 4 vCPUs (AMD EPYC 9755).", "single points in r²SCAN, then r²SCAN+rVV10, then PBEsol, with the search for lower states, in our DFT code, 6 runs (105 to 106 atoms): 54 to 152 s each on 8 vCPUs (AMD EPYC, AMD EPYC 9755).", "single points in HSE06, then DD-PBE0, with the search for lower states, in our DFT code, 2 runs (105 atoms): 13 s each on one H200.", "relaxations of the film with the guest taken out, in r²SCAN at the searches' cutoff, in our DFT code, 2 runs (105 atoms): 175 to 359 s each on 4 vCPUs (AMD EPYC 9755).", "single points in r²SCAN, with the search for lower states, in our DFT code, 2 runs (105 atoms): 78 to 95 s each on 8 vCPUs (AMD EPYC 9755).", "single points in HSE06, then DD-PBE0, with the search for lower states, in our DFT code, 4 runs (106 atoms): 17 to 29 s each on one H100.", "the free atom in r²SCAN, in our DFT code (1 atoms): 70 s on 8 vCPUs (AMD EPYC).", "the free atom in r²SCAN+rVV10, in our DFT code (1 atoms): 98 s on 8 vCPUs (AMD EPYC).", "the free atom in PBEsol, in our DFT code (1 atoms): 54 s on 8 vCPUs (AMD EPYC).", "the free atom in HSE06, in our DFT code (1 atoms): 101 s on 8 vCPUs (AMD EPYC).", "the free atom in DD-PBE0, in our DFT code (1 atoms): 139 s on 8 vCPUs (AMD EPYC 9755).", "the guest's own crystal, relaxed in r²SCAN, in our DFT code (2 atoms): 36 s on 8 vCPUs (AMD EPYC).", "the guest's own crystal, relaxed in r²SCAN+rVV10, in our DFT code (2 atoms): 35 s on 8 vCPUs (AMD EPYC).", "the guest's own crystal, relaxed in PBEsol, in our DFT code (2 atoms): 18 s on 8 vCPUs (AMD EPYC)."]}